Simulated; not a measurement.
{"formula": "K3SiF7", "space_group": "P4/mbm", "property": "band gap", "method": {"name": "HSE06, without phonons or spin–orbit coupling, but for the values that name the coupling", "program": "dft"}, "values": {"band_gap_eV": 8.43, "gap_type": "direct", "valence_top_at": "Γ", "conduction_bottom_at": "Γ", "least_direct_gap_eV": 8.43, "band_gap_with_spin_orbit_eV": 8.41}, "structure": {"cell": {"a": 7.623, "c": 5.521}, "sites": [["K", "2a", 0, 0, 0], ["K", "4h", 0.1919, 0.6919, 0.5], ["Si", "2d", 0, 0.5, 0], ["F", "2b", 0, 0, 0.5], ["F", "4g", 0.1567, 0.6567, 0], ["F", "8k", 0.3899, 0.8899, 0.2191]], "relaxed_in": "r²SCAN", "starting_structure": "a calculated one from the Materials Project"}, "ground_state": {"method": "r²SCAN", "program": "dft", "energy_above_hull_meV_per_atom": 0, "band_gap_eV": 7.16, "magnetic_order": "none"}, "notes_on_the_results": {"notes": ["The gap with spin–orbit coupling is HSE06's, less the 0.02 eV that the coupling takes from the gap in r²SCAN on this structure."], "on_the_method": {"known_error": "In our tests on 19 halides to which it gave over 6 eV, HSE06 was 2 eV narrower than the measured gap on average."}}, "run_times": {"this_property": ["HSE06 single point (22 atoms, 16 k-points): 12 s on 16 vCPUs (AMD EPYC).", "r²SCAN+SOC single point with band energies (22 atoms, 36 k-points, with a search for the band edges over many further k-points): 23 s on 16 vCPUs (Intel Xeon).", "Together these used 9.3 vCPU-minutes.", "Of these, the runs added for a study of the band edges with spin–orbit coupling (methods run: r²SCAN+SOC) used 6.1 vCPU-minutes.", "A calculation may also rest on runs that weren't added for it."]}}